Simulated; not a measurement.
{"series": "acac* → CH3CCHC(CH3)O* + O* (acac is acetylacetonate, C5H7O2), on the clean faces of conductors", "what_changes": "the face", "about": "These values are gathered from the members' own records, and the series may have further members that aren't given here. A pair of members is compared in the methods that have both. The methods disagree on it if two put it in opposite orders, each by more than any stated margin, and it's otherwise too close to tell if one is within that margin. Signs are counted likewise. A percentage is null where the mean size is within the margin. Agreement between methods doesn't show that they're right.", "quantities": [{"quantity": "the reaction's energy, in eV", "methods_and_checks": ["Plane-wave PAW DFT. rev-vdW-DF2 made the structures and vibrations, from starts that learned potentials proposed, and r²SCAN+rVV10, optB88-vdW and RPBE are single points on those structures. optB88-vdW is close kin to rev-vdW-DF2, so their agreement shows little, and RPBE has no dispersion, so it binds large fragments too weakly. A star marks what is adsorbed. Each fragment is alone in its cell on a clean face, where a film that grows is crowded and rough. Energies are electronic, with no zero-point energy unless they say so. Against 9 binding energies of H, O and small molecules on Ru, Rh and Ir, derived from measurements, the mean absolute error was 0.33 eV (29% of the mean size) in rev-vdW-DF2, 0.49 (43%) in r²SCAN+rVV10, 0.33 (29%) in optB88-vdW and 0.29 (25%) in RPBE. In rev-vdW-DF2, all of them were too strong. RPBE's error is mostly that of NH₃ and two alkanes, which it binds too weakly or not at all. In rev-vdW-DF2, 7 differences between them of over 0.2 eV (0.61 on average) were 25% off, and 100% had the right sign. So rev-vdW-DF2 missed our pass mark (0.2 eV and 25%, with differences under 50% off and 85% right in sign). Trends between faces are barely tested. No measured case had a halogen, a precursor or a large ligand, or was on Mo or a compound."], "members": [{"member": "Al₃Sc(111)", "rev-vdW-DF2": -1.69, "r²SCAN+rVV10": -1.82, "optB88-vdW": -1.75, "RPBE": -1.32}, {"member": "CoAl(110)", "rev-vdW-DF2": -0.28, "r²SCAN+rVV10": -0.36, "optB88-vdW": -0.37, "RPBE": -0.24}, {"member": "CoSi(100)", "rev-vdW-DF2": -0.05, "r²SCAN+rVV10": -0.11, "optB88-vdW": -0.04, "RPBE": 0.26}, {"member": "CoSi₂(110)", "rev-vdW-DF2": -1.22, "r²SCAN+rVV10": -1.37, "optB88-vdW": -1.24, "RPBE": -1.21}, {"member": "CoSi₂(111)", "rev-vdW-DF2": -0.12, "r²SCAN+rVV10": -0.12, "optB88-vdW": -0.12, "RPBE": 0.13}, {"member": "IrAl(110)", "rev-vdW-DF2": -0.26, "r²SCAN+rVV10": -0.3, "optB88-vdW": -0.31, "RPBE": -0.28}, {"member": "Mo(110)", "rev-vdW-DF2": -1.75, "r²SCAN+rVV10": -1.87, "optB88-vdW": -1.69, "RPBE": -1.67}, {"member": "NiAl(100)", "rev-vdW-DF2": -0.98, "r²SCAN+rVV10": -1.04, "optB88-vdW": -1.03, "RPBE": -1.25}, {"member": "NiAl(110)", "rev-vdW-DF2": -0.13, "r²SCAN+rVV10": -0.24, "optB88-vdW": -0.11, "RPBE": 0.7}, {"member": "Ni₂Al₃(10-11)", "rev-vdW-DF2": -1.21, "r²SCAN+rVV10": -1.29, "optB88-vdW": -1.25, "RPBE": -1.31}, {"member": "RhAl(110)", "rev-vdW-DF2": -0.1, "r²SCAN+rVV10": -0.17, "optB88-vdW": -0.17, "RPBE": -0.15}, {"member": "RuAl(100)", "rev-vdW-DF2": -0.13, "r²SCAN+rVV10": 0.04, "optB88-vdW": -0.24, "RPBE": -0.19}, {"member": "RuAl(110)", "rev-vdW-DF2": -0.51, "r²SCAN+rVV10": -0.71, "optB88-vdW": -0.53, "RPBE": -0.45}, {"member": "η₂-CuAl(001)", "rev-vdW-DF2": -0.55, "r²SCAN+rVV10": -0.32, "optB88-vdW": -0.67, "RPBE": -0.16}, {"member": "θ-CuAl₂(001)", "note": "acac* moves an atom of the slab by 0.8 Å, so it doesn't simply lie on the face as that was cut.", "rev-vdW-DF2": -1.26, "r²SCAN+rVV10": -1.34, "optB88-vdW": -1.3, "RPBE": -1.32}, {"member": "θ-CuAl₂(101)", "note": "CH3CCHC(CH3)O* moves an atom of the slab by 0.94 Å, so it doesn't simply lie on the face as that was cut.", "rev-vdW-DF2": -0.79, "r²SCAN+rVV10": -0.97, "optB88-vdW": -0.95, "RPBE": 0.22}], "agreement": {"margin": 0.05, "all methods but RPBE": {"on_each_member's_sign": {"agree": 14, "disagree": 0, "too_close_to_tell": 2}, "on_each_pair's_order": {"agree": 103, "disagree": 7, "too_close_to_tell": 10}}, "all methods": {"on_each_member's_sign": {"agree": 11, "disagree": 4, "too_close_to_tell": 1}, "on_each_pair's_order": {"agree": 88, "disagree": 19, "too_close_to_tell": 13}}, "r²SCAN+rVV10 against rev-vdW-DF2": {"on_each_member's_sign": {"agree": 14, "disagree": 0, "too_close_to_tell": 2}, "on_each_pair's_order": {"agree": 103, "disagree": 1, "too_close_to_tell": 16}, "mean_difference": -0.06, "mean_absolute_difference_as_percent_of_the_mean_size": 16.0, "mean_absolute_difference_in_changes_between_members_as_percent_of_their_mean_size": 17.4}, "optB88-vdW against rev-vdW-DF2": {"on_each_member's_sign": {"agree": 15, "disagree": 0, "too_close_to_tell": 1}, "on_each_pair's_order": {"agree": 107, "disagree": 1, "too_close_to_tell": 12}, "mean_difference": -0.0462, "mean_absolute_difference_as_percent_of_the_mean_size": 8.3, "mean_absolute_difference_in_changes_between_members_as_percent_of_their_mean_size": 9.6}, "RPBE against rev-vdW-DF2": {"on_each_member's_sign": {"agree": 12, "disagree": 3, "too_close_to_tell": 1}, "on_each_pair's_order": {"agree": 91, "disagree": 10, "too_close_to_tell": 19}, "mean_difference": 0.174, "mean_absolute_difference_as_percent_of_the_mean_size": 35.4, "mean_absolute_difference_in_changes_between_members_as_percent_of_their_mean_size": 54.4}}}, {"quantity": "the barrier, as the rise from the reactants to the highest of them, the top and the products, in eV", "methods_and_checks": ["Plane-wave PAW DFT. rev-vdW-DF2 made the structures and vibrations, from starts that learned potentials proposed, and r²SCAN+rVV10, optB88-vdW and RPBE are single points on those structures. optB88-vdW is close kin to rev-vdW-DF2, so their agreement shows little, and RPBE has no dispersion, so it binds large fragments too weakly. A star marks what is adsorbed. Each fragment is alone in its cell on a clean face, where a film that grows is crowded and rough. Energies are electronic, with no zero-point energy unless they say so. Against 15 barriers of small molecules on Ru, Rh, Ir and NiAl, derived from measurements (three are those of functionals that match molecular beams, one of them RPBE), the mean absolute error was 0.41 eV (46% of the mean size) in rev-vdW-DF2, 0.50 (55%) in r²SCAN+rVV10, 0.35 (39%) in optB88-vdW and 0.16 (18%) in RPBE. On average rev-vdW-DF2 put the 7 from the gas 0.56 eV (77%) too low, the 5 splittings on the surface 0.29 eV (31%) too low and the 3 recombinations 0.28 eV (22%) too high. In rev-vdW-DF2, 29 differences between them of over 0.2 eV (0.87 on average) were 58% off, and 86% had the right sign. So rev-vdW-DF2 missed our pass mark (0.2 eV and 25%, with differences under 50% off and 85% right in sign). RPBE met it. Trends between faces are barely tested. No measured case had a halogen, a precursor or a large ligand, or was on Mo or a silicide."], "members": [{"member": "Al₃Sc(111)", "rev-vdW-DF2": 0.28, "r²SCAN+rVV10": 0.28, "optB88-vdW": 0.25, "RPBE": 0.64}, {"member": "CoAl(110)", "rev-vdW-DF2": 0.57, "r²SCAN+rVV10": 0.65, "optB88-vdW": 0.45, "RPBE": 0.53}, {"member": "CoSi(100)", "rev-vdW-DF2": 0.83, "r²SCAN+rVV10": 0.86, "optB88-vdW": 0.85, "RPBE": 1.07}, {"member": "CoSi₂(110)", "rev-vdW-DF2": 0.56, "r²SCAN+rVV10": 0.56, "optB88-vdW": 0.59, "RPBE": 0.67}, {"member": "CoSi₂(111)", "rev-vdW-DF2": 0.41, "r²SCAN+rVV10": 0.36, "optB88-vdW": 0.39, "RPBE": 0.72}, {"member": "IrAl(110)", "rev-vdW-DF2": 0.33, "r²SCAN+rVV10": 0.38, "optB88-vdW": 0.25, "RPBE": 0.42}, {"member": "Mo(110)", "rev-vdW-DF2": 0.35, "r²SCAN+rVV10": 0.32, "optB88-vdW": 0.42, "RPBE": 0.46}, {"member": "NiAl(100)", "rev-vdW-DF2": 0.25, "r²SCAN+rVV10": 0.26, "optB88-vdW": 0.19, "RPBE": 0.22}, {"member": "NiAl(110)", "rev-vdW-DF2": 0.59, "r²SCAN+rVV10": 0.52, "optB88-vdW": 0.58, "RPBE": 1.25}, {"member": "Ni₂Al₃(10-11)", "rev-vdW-DF2": 0.26, "r²SCAN+rVV10": 0.32, "optB88-vdW": 0.17, "RPBE": 0.35}, {"member": "RhAl(110)", "rev-vdW-DF2": 0.39, "r²SCAN+rVV10": 0.42, "optB88-vdW": 0.31, "RPBE": 0.47}, {"member": "RuAl(100)", "rev-vdW-DF2": 0.65, "r²SCAN+rVV10": 0.67, "optB88-vdW": 0.58, "RPBE": 0.64}, {"member": "RuAl(110)", "rev-vdW-DF2": 0.51, "r²SCAN+rVV10": 0.58, "optB88-vdW": 0.45, "RPBE": 0.55}, {"member": "η₂-CuAl(001)", "rev-vdW-DF2": 0.29, "r²SCAN+rVV10": 0.53, "optB88-vdW": 0.15, "RPBE": 0.64}, {"member": "θ-CuAl₂(001)", "note": "acac* moves an atom of the slab by 0.8 Å, so it doesn't simply lie on the face as that was cut.", "rev-vdW-DF2": 0.16, "r²SCAN+rVV10": 0.15, "optB88-vdW": 0.14, "RPBE": 0.07}, {"member": "θ-CuAl₂(101)", "note": "CH3CCHC(CH3)O* moves an atom of the slab by 0.94 Å, so it doesn't simply lie on the face as that was cut.", "rev-vdW-DF2": 0.41, "r²SCAN+rVV10": 0.46, "optB88-vdW": 0.36, "RPBE": 1.1}], "agreement": {"margin": 0.05, "all methods but RPBE": {"on_each_member's_sign": {"agree": 16, "disagree": 0}, "on_each_pair's_order": {"agree": 79, "disagree": 13, "too_close_to_tell": 28}}, "all methods": {"on_each_member's_sign": {"agree": 16, "disagree": 0}, "on_each_pair's_order": {"agree": 62, "disagree": 29, "too_close_to_tell": 29}}, "r²SCAN+rVV10 against rev-vdW-DF2": {"on_each_member's_sign": {"agree": 16, "disagree": 0}, "on_each_pair's_order": {"agree": 88, "disagree": 5, "too_close_to_tell": 27}, "mean_difference": 0.03, "mean_absolute_difference_as_percent_of_the_mean_size": 11.7, "mean_absolute_difference_in_changes_between_members_as_percent_of_their_mean_size": 35.7}, "optB88-vdW against rev-vdW-DF2": {"on_each_member's_sign": {"agree": 16, "disagree": 0}, "on_each_pair's_order": {"agree": 93, "disagree": 1, "too_close_to_tell": 26}, "mean_difference": -0.0444, "mean_absolute_difference_as_percent_of_the_mean_size": 13.9, "mean_absolute_difference_in_changes_between_members_as_percent_of_their_mean_size": 31.5}, "RPBE against rev-vdW-DF2": {"on_each_member's_sign": {"agree": 16, "disagree": 0}, "on_each_pair's_order": {"agree": 77, "disagree": 17, "too_close_to_tell": 26}, "mean_difference": 0.185, "mean_absolute_difference_as_percent_of_the_mean_size": 48.2, "mean_absolute_difference_in_changes_between_members_as_percent_of_their_mean_size": 127.0}}}]}